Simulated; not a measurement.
{"subject": "Diffusion of one Au adatom at a B step (with a triangular microfacet) of fcc Co(111)", "series": ["Adatoms at a B step (with a triangular microfacet) of fcc Co(111), in which the adatom changes", "Au adatoms at a B step (with a triangular microfacet) of metals' close-packed faces, in which the substrate's metal changes"], "substrate": "The cell has Co₉₆ and one adatom, in 10.06 × 11.80 Å at 90°, and is 24.5 Å high. It was cut from the fcc crystal (a = 3.557 Å in RPBE), with close-packed rows along x, and its lowest 48 atoms are held. The slab is the vicinal (3 3 2) face, whose straight steps have no kinks and lie only five or six rows apart. In RPBE the slab's moments of over 0.3 μB are all parallel. The clean slab was relaxed in each semilocal method, also from one random shake, which found nothing lower by over 0.02 eV. No other reconstruction was tried, whatever the real face does.", "method": {"RPBE": "Plane-wave PAW in the DFT code, with a cutoff of 420 eV (the middle of a smooth one), 3 × 3 k-points centred on Γ, Gaussian smearing of 0.15 eV extrapolated to zero, and a dipole correction. Spin is collinear, with a free moment. Each site and saddle is converged to 0.03 eV/Å on DFT's own forces, and each saddle's DFT curvature along its path is negative or nearly zero, unless a doubt says otherwise. Forces had an SCF tolerance of 1e-6 eV an atom, which is looser than the default. Each energy had the default, and the program's search for lower electronic states. In a magnetic slab that search keeps the order of the slab's moments.", "r²SCAN+rVV10": "Converged in the same way at its own lattice constant (-1.5%), with a cutoff of 510 eV. RPBE's points didn't give its barriers, so it had a search of its own, from those paths.", "search": "The learned potential PET-OMat-S v1.0.0, corrected to this case's 35 RPBE points, proposed the structures. From 17 unlike places it found 8 sites and traced 9 paths between sites, and 3 exchanges with one surface atom, of which DFT followed the lowest if it came within about 0.6 eV of the hops. Every energy here is DFT's, but which sites a saddle joins, and the stability of each point in other directions, rest on that corrected potential.", "left_out": "The energies have no zero-point or thermal part, and no spin–orbit coupling. The cell is neutral, and the surface has no defects but those named."}, "known_errors": ["Against 5 measured barriers along steps, r²SCAN+rVV10's median error is 35% (0.27 eV), and against 10 measured Ehrlich–Schwoebel barriers it is 0.15 eV (120% of their mean size), with 0.68 eV the worst. PBEsol's are 39% and 136%, and RPBE's 30% and 98%. Always guessing the median measured value would err by 18% and 0.05 eV (44%), so both miss our marks. It was noticed afterwards that one measured descent probably counts from a trap at the step's brink. Counted so, r²SCAN+rVV10's median error falls to 0.10 eV (85%), which still misses. Real steps have kinks, at which descent can be easier. On flat faces, mostly of metals, r²SCAN+rVV10's barriers have a median error of 26% against 87 measurements, which misses our mark of 20%.", "Against 26 measured adsorption energies of metal atoms, nearly all on metals, r²SCAN+rVV10's median error is 26% (0.53 eV; always guessing the measured median gives 15%), and it binds too strongly in 21. That misses our mark of 10%.", "A harder search from other starts, begun on another potential, was made for 7 random cases of this sort (1 slower one had not ended, and may do worse). It changed none of 27 barriers by over 0.03 eV, and 1 more had a value in only one of the searches. Rearranged structures are only met by chance, and it met one over 0.1 eV below the usual search's lowest in none of those cases.", "In 4 random cases at steps, one more layer with a finer k-mesh and more vacuum changed barriers by a mean of 0.02 eV (4% of their mean size) and at most 0.05 eV, and adsorption energies by a mean of 0.01 eV (1% or less of their mean size) and at most 0.01 eV. It changed one case's Ehrlich–Schwoebel barriers by more, from +0.09 to -0.06 eV by a hop, and from -0.07 to -0.16 by exchange. Wider terraces weren't tried. "], "meanings": "An adsorption energy is from the clean slab and the free atom, and is negative where the atom binds. The terrace's hop runs along the step, between the first and second rows behind the edge's own. A barrier for descending counts from the lowest site at the brink, or from the terrace's if the brink has none. An Ehrlich–Schwoebel barrier is the descent's saddle less that of the terrace's hop. In an exchange the adatom takes the place of an atom of the edge, and pushes it out to the step's foot. Exchange on the terrace and along the foot isn't covered, though on some (100) faces it is the terrace's easier move.", "doubts": ["Some of these results are doubtful; see the notes after them."], "energies_eV": {"barrier for hopping on the terrace": {"RPBE": 0.062, "r²SCAN+rVV10": 0.076}, "barrier for hopping along the step's foot": {"RPBE": 0.337, "r²SCAN+rVV10": 0.311}, "barrier for descending by a hop": {"RPBE": 0.32, "r²SCAN+rVV10": 0.304}, "Ehrlich–Schwoebel barrier, by a hop": {"RPBE": 0.145, "r²SCAN+rVV10": 0.185}, "barrier for descending by exchange": {"RPBE": 0.474, "r²SCAN+rVV10": 0.117}, "Ehrlich–Schwoebel barrier, by exchange": {"RPBE": 0.299, "r²SCAN+rVV10": -0.003}, "energy at the step's foot, from the terrace": {"RPBE": -0.32, "r²SCAN+rVV10": -0.518}, "adsorption energy at the step's foot": {"RPBE": -2.926, "r²SCAN+rVV10": -4.187}}, "rates_per_second": {"about": "At 25, 100, 250 and 400 °C, for crossing one copy of that saddle from the site that its barrier counts from, by transition-state theory with no tunnelling or recrossing. Every method takes RPBE's prefactors, which treat the adatom alone, on a held slab, as a quantum harmonic oscillator. The prefactors haven't been checked against measurements, and an error of 0.1 eV in a barrier changes a rate 49-fold at 25 °C and 5.6-fold at 400 °C.", "hopping on the terrace": {"prefactor": "9.5e11, 9.5e11, 9.5e11, 9.5e11 (from vibrations of 1.2, 1.3 and 3.2 THz at the site, and 1.6 and 3.2 THz across the saddle)", "RPBE": "8.5e10, 1.4e11, 2.4e11, 3.3e11", "r²SCAN+rVV10": "4.9e10, 9.0e10, 1.8e11, 2.6e11"}, "hopping along the step's foot": {"prefactor": "1.1e12, 1.1e12, 1.1e12, 1.1e12 (from vibrations of 1.4, 2.0 and 2.8 THz at the site, and 2.6 and 2.8 THz across the saddle)", "RPBE": "2.2e6, 3.0e7, 6.1e8, 3.2e9", "r²SCAN+rVV10": "6.0e6, 6.8e7, 1.1e9, 5.1e9"}, "descending by a hop": {"prefactor": "9.0e11, 9.0e11, 9.0e11, 9.0e11 (from vibrations of 1.2, 1.2 and 3.2 THz at the site, and 1.7 and 3.1 THz across the saddle)", "RPBE": "3.5e6, 4.3e7, 7.5e8, 3.6e9", "r²SCAN+rVV10": "6.6e6, 7.1e7, 1.1e9, 4.8e9"}, "descending by exchange": {"prefactor": "9.5e11, 9.5e11, 9.5e11, 9.5e11 (assumed to be that for hopping on the terrace, so these rates may be tenfold off or more)", "note": "The barrier is under 3 kT from 250 °C in r²SCAN+rVV10. The motion is then no longer by separate hops, and the rate is only a scale.", "RPBE": "9.3e3, 3.8e5, 2.6e7, 2.7e8", "r²SCAN+rVV10": "1.0e10, 2.5e10, 7.1e10, 1.3e11"}}, "sites_and_saddles_in_RPBE": {"terrace site": {"nearest_neighbours_A": "1 Co at 2.59, 2 Co at 2.60", "distance_beyond_the_edge's_row_A": -3.54, "height_over_the_edge's_row_A": 2.2, "most_displaced_atom_of_the_slab": "Co, by 0.05 Å", "adatom's_Bader_charge_e": -0.34, "adatom's_Hirshfeld_moment_muB_along_the_top_layer's": 0.12, "change_in_the_work_function_eV": -0.13, "atoms_around_the_adatom_A": "Au 0.00 0.00 0.00; Co 0.00 1.81 -1.84; Co -1.28 -0.36 -2.23; Co 1.28 -0.37 -2.23; Co 2.52 1.78 -1.86; Co -2.52 1.78 -1.86; Co 0.00 -2.49 -2.61; Co 0.00 0.72 -4.06"}, "saddle on the terrace": {"energy_over_the_terrace_site_eV": 0.062, "nearest_neighbours_A": "1 Co at 2.53, 1 Co at 2.54, 1 Co at 2.99, 1 Co at 3.03", "distance_beyond_the_edge's_row_A": -3.17, "height_over_the_edge's_row_A": 2.21, "most_displaced_atom_of_the_slab": "Co, by 0.07 Å", "adatom's_Bader_charge_e": -0.34, "adatom's_Hirshfeld_moment_muB_along_the_top_layer's": 0.1, "change_in_the_work_function_eV": -0.12, "adatom's_rough_share_of_the_motion_along_the_path": 0.97, "atoms_around_the_adatom_A": "Au 0.00 0.00 0.00; Co -0.67 1.47 -1.95; Co 0.64 -0.74 -2.34; Co 1.85 1.40 -1.89; Co -1.88 -0.71 -2.26; Co 0.62 3.54 -1.63; Co 3.15 -0.71 -2.32; Co -0.64 -2.86 -2.70; Co -3.18 1.43 -1.94"}, "site at the brink": {"energy_over_the_terrace_site_eV": -0.113, "nearest_neighbours_A": "2 Co at 2.60, 1 Co at 2.61", "distance_beyond_the_edge's_row_A": -0.6, "height_over_the_edge's_row_A": 2.19, "most_displaced_atom_of_the_slab": "Co, by 0.05 Å", "adatom's_Bader_charge_e": -0.37, "adatom's_Hirshfeld_moment_muB_along_the_top_layer's": 0.12, "change_in_the_work_function_eV": -0.03, "atoms_around_the_adatom_A": "Au 0.00 0.00 0.00; Co -1.29 0.99 -2.03; Co 1.29 0.99 -2.03; Co 0.00 -1.13 -2.35; Co -2.52 -1.12 -2.36; Co 2.52 -1.12 -2.36"}, "saddle of the descent by a hop": {"energy_over_the_terrace_site_eV": 0.207, "nearest_neighbours_A": "2 Co at 2.51", "distance_beyond_the_edge's_row_A": 1.58, "height_over_the_edge's_row_A": 1.54, "most_displaced_atom_of_the_slab": "Co, by 0.08 Å", "adatom's_Bader_charge_e": -0.38, "adatom's_Hirshfeld_moment_muB_along_the_top_layer's": 0.15, "change_in_the_work_function_eV": 0.11, "adatom's_rough_share_of_the_motion_along_the_path": 0.99, "atoms_around_the_adatom_A": "Au 0.00 0.00 0.00; Co 1.31 -1.26 -1.74; Co -1.31 -1.26 -1.74; Co 0.00 -0.12 -3.52; Co 0.00 -3.37 -2.10; Co 1.26 2.02 -3.20; Co -1.26 2.02 -3.20"}, "saddle of the descent by exchange": {"energy_over_the_terrace_site_eV": 0.361, "nearest_neighbours_A": "1 Co at 2.55, 1 Co at 2.62, 1 Co at 2.63, 1 Co at 2.70, 1 Co at 2.78", "distance_beyond_the_edge's_row_A": -0.14, "height_over_the_edge's_row_A": 1.17, "most_displaced_atom_of_the_slab": "Co, by 2.03 Å, with its neighbours 1 Co at 2.27, 1 Co at 2.29, 1 Au at 2.55, 1 Co at 2.60, 1 Co at 2.69 Å", "adatom's_Bader_charge_e": -0.52, "adatom's_Hirshfeld_moment_muB_along_the_top_layer's": 0.09, "change_in_the_work_function_eV": 0.04, "adatom's_rough_share_of_the_motion_along_the_path": 0.29, "atoms_around_the_adatom_A": "Au 0.00 0.00 0.00; Co -0.71 2.25 -0.98; Co 1.23 -1.80 -1.45; Co -1.31 -1.77 -1.43; Co 2.46 0.31 -1.08; Co -2.52 0.40 -1.11; Co -0.04 -0.67 -3.26; Co 1.18 1.52 -2.82; Co -1.33 1.46 -3.01; Co 2.46 -0.64 -3.27"}, "site at the step's foot": {"energy_over_the_terrace_site_eV": -0.32, "nearest_neighbours_A": "2 Co at 2.67, 2 Co at 2.68, 1 Co at 2.69", "distance_beyond_the_edge's_row_A": 2.37, "height_over_the_edge's_row_A": 0.28, "most_displaced_atom_of_the_slab": "Co, by 0.04 Å", "adatom's_Bader_charge_e": -0.41, "adatom's_Hirshfeld_moment_muB_along_the_top_layer's": 0.09, "change_in_the_work_function_eV": 0.01, "atoms_around_the_adatom_A": "Au 0.00 0.00 0.00; Co -1.28 1.04 -2.11; Co 1.28 1.04 -2.10; Co -1.27 -2.27 -0.65; Co 0.00 -1.13 -2.44; Co 1.28 -2.27 -0.65; Co 0.00 3.15 -1.73; Co -2.52 -1.12 -2.43; Co 2.53 -1.12 -2.43"}, "saddle along the step's foot": {"energy_over_the_terrace_site_eV": 0.016, "nearest_neighbours_A": "1 Co at 2.50, 1 Co at 2.51, 2 Co at 2.91", "distance_beyond_the_edge's_row_A": 2.36, "height_over_the_edge's_row_A": 0.31, "most_displaced_atom_of_the_slab": "Co, by 0.16 Å", "adatom's_Bader_charge_e": -0.36, "adatom's_Hirshfeld_moment_muB_along_the_top_layer's": 0.11, "change_in_the_work_function_eV": 0.0, "adatom's_rough_share_of_the_motion_along_the_path": 0.96, "atoms_around_the_adatom_A": "Au 0.00 0.00 0.00; Co 0.00 1.11 -2.24; Co 0.00 -2.42 -0.67; Co 1.24 -1.09 -2.40; Co -1.24 -1.09 -2.40; Co 2.51 -2.27 -0.67; Co -2.51 -2.27 -0.67; Co 2.51 1.04 -2.12; Co -2.51 1.04 -2.12; Co 1.26 3.18 -1.78; Co -1.26 3.18 -1.78"}}, "clean_surface": {"work_function_eV": {"RPBE": 4.58, "r²SCAN+rVV10": 4.95}, "largest_Hirshfeld_moment_of_an_atom_muB": {"RPBE": 1.91, "r²SCAN+rVV10": 1.96}}, "free_atom": {"moment_muB": {"RPBE": 1.0, "r²SCAN+rVV10": 1.0}}, "notes_on_the_results": {"doubts": ["The separate search in r²SCAN+rVV10 gave a lower barrier for descending by exchange. Its saddle isn't quite RPBE's, so the difference may be a missed path's, and not the functional's."]}, "run_times": ["r²SCAN+rVV10 relaxation of a bulk metal in the DFT code (1 atoms): 13 s on 8 vCPUs (AMD EPYC).", "r²SCAN+rVV10 relaxation of a clean slab (96 atoms): 3,658 s on 16 vCPUs (Intel Xeon).", "RPBE relaxation of a bulk metal in the DFT code (1 atoms): 6 s on 8 vCPUs (AMD EPYC).", "RPBE relaxation of a clean slab, 2 runs (96 atoms): 119 to 541 s each on 16 vCPUs (Intel Xeon).", "search for sites and paths on the learned potential PET-OMat-S v1.0.0 (97 atoms): 145 s on 8 vCPUs (Intel Xeon).", "RPBE single points that steer the search in the DFT code, 9 runs (97 atoms): 17 to 23 s each on one H100.", "search for sites and paths on the learned potential PET-OMat-S v1.0.0, corrected to the DFT points so far, 8 runs (97 atoms): 231 to 609 s each on 8 vCPUs (AMD EPYC, Intel Xeon).", "RPBE points that settle a minimum, and its search for lower states, in the DFT code, 4 runs (97 atoms): 28 to 30 s each on one H100.", "RPBE points that settle a saddle, and its search for lower states, in the DFT code, 5 runs (97 atoms): 36 to 58 s each on one H100.", "RPBE single point of a clean slab, with the search for lower states, in the DFT code (96 atoms): 394 s on 16 vCPUs (AMD EPYC).", "RPBE states of a free atom in the DFT code (1 atoms): 9 s on 8 vCPUs (AMD EPYC).", "RPBE single points for the adatom's vibrations in the DFT code, 6 runs (97 atoms): 33 to 53 s each on one H100.", "r²SCAN+rVV10 single point of a clean slab, with the search for lower states, in the DFT code (96 atoms): 2,078 s on 16 vCPUs (Intel Xeon).", "r²SCAN+rVV10 states of a free atom in the DFT code (1 atoms): 33 s on 8 vCPUs (AMD EPYC).", "r²SCAN+rVV10 points that settle a minimum, and its search for lower states, in the DFT code, 3 runs (97 atoms): 83 to 132 s each on one H100.", "r²SCAN+rVV10 points that settle a saddle, and its search for lower states, in the DFT code, 5 runs (97 atoms): 125 to 386 s each on one H100.", "r²SCAN+rVV10 single points that steer the search in the DFT code, 2 runs (97 atoms): 49 to 59 s each on one H100."]}